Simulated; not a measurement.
{"property": "core-level binding energies and their shifts (XPS)", "surface": "Si(100)-(2×1), with one H on each dimer atom", "species": "TaCl5 (tantalum pentachloride), adsorbed whole. Its Ta is bonded to 1 H of the surface.", "structure_from": "r²SCAN+rVV10 in our DFT code relaxed it, after a search with a learned potential. It's the lowest structure found in which the adsorbate stays whole, and its reactions, which may lead lower, weren't searched for. In that functional it lies at -0.75 eV from the clean slab and the free adsorbate.", "series": ["Core levels after adsorption of compounds of Ta on Si(100)-(2×1), with one H on each dimer atom, changing the ligands", "Core levels after adsorption of the compounds MCl5 on Si(100)-(2×1), with one H on each dimer atom, changing the central atom M", "Core levels after adsorption of TaCl5 on H-ended (100) faces, changing the semiconductor", "Core levels after adsorption of TaCl5 on H-ended Si, changing the face", "Core levels after adsorption of TaCl5 on the metals, nitrides and oxides that meet in selective deposition, changing the surface", "Core levels after adsorption of TaCl5 on Si(100), changing how the surface is ended"], "slab": "The slab was cut from the bulk crystal, with 7 atomic layers and an H-capped back. The lowest 2 layers and their H are held. Here its cell has 56 Si, 24 H, Ta and 5 Cl in all, on 1.18 nm², which makes 0.85 of the added species per nm². This is the flat monohydride, whereas a wafer that was last cleaned in HF is rougher and richer in H.", "definition": "A binding energy is the energy that takes one electron out of that atom's core shell, with the other electrons relaxed and the nuclei held, as in the main line of an X-ray photoelectron spectrum (XPS). It counts from the clean face's vacuum level, with the substrate's own lines held where they are on the clean face, as spectra are aligned in practice. A measured spectrum counts from the sample's Fermi level, and so lies several eV lower, so it's the distances between the lines here, the substrate's included, that compare with one. A shift is this line less the other, so that a positive one is a higher binding energy. Its initial-state part is the change in the depth of the shell's Kohn–Sham level without a hole, and its final-state part is the rest, which is negative where the hole is better screened. Satellites, multiplets and vibrations are left out.", "method": "Plane-wave PAW DFT in VASP 6.6.1, in r²SCAN, HSE06 and PBEsol, all on that one structure, with a cutoff of 450 eV, real-space projectors, Gaussian smearing of 0.05 eV, a shifted 2×2 mesh, and the Coulomb kernel cut off across the vacuum. The PAW files are Si_GW, H, Ta_pv and Cl_GW. Each energy is the difference of two self-consistent total energies, with and without the hole (ΔSCF). The hole is spherical and has no spin, and the rest of the core is frozen. The runs have no spin. The electron leaves the slab. Our own classical correction turns the thin slab, with a hole in every cell, into a thick solid with one hole. It treats the hole as a charge in a layered dielectric (after Komsa and Pasquarello, Phys. Rev. Lett. 110, 095505, 2013), whose permittivity is the slab's own answer to a field in r²SCAN. With a hole the bands' fillings are held, with few or no empty bands, so VASP's warnings of too few bands and of their order are expected. The energy is minimised until a step gains under 3 meV, or for at most 16 steps (twice, if those still gain over 30), in PBEsol from the ground state's orbitals, and then in each other functional from the last one's. That aims at the state which grows out of the ground state, though where the hole pulls an empty level down, electrons can drift into it. HSE06 took one point of that mesh, plus r²SCAN's change from there to the whole mesh. Charges are Bader's, from critic2, and count the hole's own. They're only a rough guide to a shift, since a hole makes its atom's basin swell, and the border between two atoms of one element moves easily. So a species' gain of Bader electrons overstates what the hole draws from the slab, most of all where its atom is bonded to the surface. A bond here is a distance within about 0.4 Å of the sum of two covalent radii.", "scale": "The calculation gives only differences, so each functional is made to match one measured line of each element, which no shift depends on: Ta 4f7/2 at 21.6 eV from the Fermi level in tantalum (as given by the X-Ray Data Booklet), with HSE06 made to match r²SCAN on TaCl5 gas instead; Cl 2p3/2 at 207.39 eV in HCl gas (as given by Beach, 1985); Si 2p3/2 at 107.1 eV in SiH4 gas (our estimate from the 107.3 eV that Ozaki et al., 2016 give for Si 2p, which we take for the doublet's centre). ", "known_errors": "Our lab check was on bare and ended faces of Si, Ge, diamond and SiC, small organic molecules on Si and Ge, and bare III–V faces. r²SCAN missed 31 measured shifts between two lines of one element in one sample by 0.12 eV on average, or 25% of their mean size (HSE06 by 0.12 eV and PBEsol by 0.14 eV), and by 0.6 at most, and had the right sign in 24 of the 25 of 0.2 eV or more. It missed 6 distances between lines of unlike elements by 0.17 eV on average, or 0.06% (HSE06 by 0.16 eV and PBEsol by 0.24 eV), and by 0.3 at most. In a change of those from one species or surface to another it missed by 0.23 eV, or 25% of the changes' mean size. That met our own marks. It had no case like this one, with such a species on this sort of substrate, so these values' errors may be larger. A transition metal's own line in a compound is less sure: r²SCAN missed 6 measured shifts of Ti, Cr, Fe and Co between gases by 0.45 eV on average, or 18% (HSE06 by 0.30 eV). The scale of Ta is set in a metallic crystal, and carries over to other materials less well. On such scales r²SCAN's binding energies of gases were off from measurements by -0.1 to +0.1 eV for Sn, -1.2 to -0.3 eV for Ti, -1.1 to -0.3 eV for Cr, +0.3 to +0.4 eV for Fe and +0.2 to +0.9 eV for Co (at most 0.3%), and no other element was tested. A distance between such a line and another element's has that error too, and shifts between like compounds should be surer. On the molecules by which we chose the PAW files, r²SCAN's shifts differed on average from those of all-electron PySCF, whose whole core relaxes, by 0.19 eV for Ta (6%; 3 molecules; 0.07 eV in the final-state part alone), 0.09 eV for Cl (3%; 7 molecules; 0.03 eV in the final-state part alone) and 0.18 eV for Si (7%; 6 molecules; 0.11 eV in the final-state part alone). In tests on a few insulators and semiconductors, a line moved by 0.03 eV on average and 0.16 at most with the holes twice as far apart, at the same coverage (21 holes, in PBEsol); by 0.03 eV on average and 0.10 at most with a thicker slab (9 holes, in PBEsol); by 0.01 eV on average and 0.08 at most with a finer k-mesh (15 holes, in PBEsol); by 0.03 eV on average and 0.13 at most with a cutoff of 600 eV and exact projectors (9 holes, in r²SCAN). No shift of a surface species from a free molecule was checked against measurements, and such a one also has the error of the face's vacuum level. The lines are for this coverage, and include the field of the species in the other cells. In three PBEsol tests outside metals, a quarter of the coverage moved a line by 0.14 to 0.37 eV, or 14 to 27% of the species' change to the vacuum level. A line also depends on its structure: bonds 0.02 Å shorter moved one molecule's Hf 4f by 0.22 eV.", "substrate": {"about": "Its own lines are of a hole on one atom near the clean slab's middle, which is only 4 Å under its outermost atoms, moved by their initial-state shifts to the mean of that element's atoms there.", "binding_energy_eV": {"Si 2p3/2": {"r²SCAN": 103.85, "HSE06": 103.91, "PBEsol": 103.99}}, "standard_deviation_of_those_atoms'_levels_in_r²SCAN_eV": {"Si": 0.17}, "electronic_permittivity_in_the_slab's_middle_in_r²SCAN": 11.2, "change_of_the_vacuum_level_from_the_clean_face's_in_r²SCAN_eV": 0.36}, "lines": [{"line": "Ta 4f7/2", "atom": "Ta1", "which_is": "Ta in TaCl5, bonded to H and 5 Cl", "atoms_like_it_with_itself": 1, "bond_lengths_ang": {"H": [2.01], "Cl": [2.25, 2.32, 2.32, 2.33, 2.33]}, "height_over_the_clean_face's_outermost_heavy_atom_ang": 3.2, "rerun": "So r²SCAN and HSE06 were run again from r²SCAN's own ground state, which stops sooner, with less of that transfer, and those are the values here. Where a transfer is real, the first value may be the better one. PBEsol's correction for the images takes the new dipole too. At first r²SCAN gave 31.39 eV.", "doubt": "Its energy was slow to settle, probably as electrons drifted into a level that the hole pulls down. So every functional's value may include some or all of that transfer, and a measured line may be split, or lie higher. ", "binding_energy_eV": {"r²SCAN": 31.65, "HSE06": 31.65, "PBEsol": 30.97}, "shifts": [{"from": "free TaCl5's Ta bonded to 5 Cl", "eV": {"r²SCAN": -2.2, "HSE06": -2.2, "PBEsol": -2.28}, "initial-state_part_in_r²SCAN_eV": -0.51, "final-state_part_in_r²SCAN_eV": -1.69}], "in_r²SCAN": {"bader_charge_without_and_with_the_hole_e": [2.48, 2.15], "species'_gain_of_bader_electrons_with_the_hole": 0.29, "correction_for_the_hole's_images_already_included_eV": 2.99}}, {"line": "Cl 2p3/2", "atom": "Cl2", "which_is": "Cl in TaCl5, bonded to Ta", "atoms_like_it_with_itself": 4, "bond_lengths_ang": {"Ta": [2.32]}, "height_over_the_clean_face's_outermost_heavy_atom_ang": 3.2, "binding_energy_eV": {"r²SCAN": 203.84, "HSE06": 203.85, "PBEsol": 203.8}, "shifts": [{"from": "free TaCl5's Cl bonded to Ta (the mean of 5 such atoms, at 205.97 eV in r²SCAN, which lie from 205.54 to 206.26)", "eV": {"r²SCAN": -2.13, "HSE06": -2.15, "PBEsol": -2.16}, "initial-state_part_in_r²SCAN_eV": -0.74, "final-state_part_in_r²SCAN_eV": -1.39}], "in_r²SCAN": {"bader_charge_without_and_with_the_hole_e": [-0.54, 0.08], "species'_gain_of_bader_electrons_with_the_hole": 0.15, "correction_for_the_hole's_images_already_included_eV": 3.1}}, {"line": "Cl 2p3/2", "atom": "Cl3", "which_is": "Cl in TaCl5, bonded to Ta", "atoms_like_it_with_itself": 1, "bond_lengths_ang": {"Ta": [2.25]}, "height_over_the_clean_face's_outermost_heavy_atom_ang": 5.4, "binding_energy_eV": {"r²SCAN": 204.57, "HSE06": 204.62, "PBEsol": 204.49}, "shifts": [{"from": "free TaCl5's Cl bonded to Ta (the mean of 5 such atoms, at 205.97 eV in r²SCAN, which lie from 205.54 to 206.26)", "eV": {"r²SCAN": -1.39, "HSE06": -1.38, "PBEsol": -1.47}, "initial-state_part_in_r²SCAN_eV": -0.03, "final-state_part_in_r²SCAN_eV": -1.36}], "in_r²SCAN": {"bader_charge_without_and_with_the_hole_e": [-0.47, 0.13], "species'_gain_of_bader_electrons_with_the_hole": 0.2, "correction_for_the_hole's_images_already_included_eV": 3.29}}], "agreement_of_the_functionals": {"shifts_whose_sign_they_agree_on": 3, "shifts_whose_sign_they_disagree_on": 0, "their_mean_span": "0.07 eV, or 4% of the shifts' mean size"}, "structure": {"about": "In Å, with z along the outward normal. The atoms with lines are numbered, and the rest of the species and the slab's nearest atoms follow.", "cell_ang": [[10.872, 0.0, 0.0], [0.0, 10.872, 0.0], [0.0, 0.0, 25.0]], "atoms": ["Ta1 0.00 0.00 0.00", "Cl2 -2.32 0.04 0.00", "Cl3 0.41 -0.41 2.18", "H -0.32 0.32 -1.96", "Cl 2.18 0.11 -0.81", "Cl -0.04 2.32 0.00", "Cl -0.11 -2.18 -0.81", "Si -0.75 0.75 -3.36", "H 2.69 -2.69 -1.80", "H -3.06 -2.42 -1.81", "H 2.42 3.06 -1.81", "Si -1.66 -1.12 -4.45", "Si 1.12 1.66 -4.45", "Si -2.44 2.44 -3.22", "H -2.77 2.77 -1.81", "H -0.08 -5.37 -1.80", "H 5.37 0.08 -1.80"]}, "run_times": ["the ground state of a slab in VASP, in PBEsol and then r²SCAN, with its answer to a field (86 atoms): 545 s on 16 vCPUs (AMD EPYC).", "the ground state of a slab in VASP, in PBEsol and then r²SCAN and then HSE06 (86 atoms): 480 s on 16 vCPUs (AMD EPYC).", "a core hole of a slab in VASP, in PBEsol and then r²SCAN, 3 runs (86 atoms): 218 to 388 s each on 16 vCPUs (AMD EPYC, Intel Xeon).", "a core hole of a slab in VASP, in PBEsol and then r²SCAN and then HSE06, 3 runs (86 atoms): 372 to 840 s each on 16 vCPUs (AMD EPYC, Intel Xeon).", "a core hole of a slab in VASP, in r²SCAN (86 atoms): 413 s on 16 vCPUs (AMD EPYC).", "a core hole of a slab in VASP, in r²SCAN and then HSE06 (86 atoms): 644 s on 16 vCPUs (AMD EPYC)."]}